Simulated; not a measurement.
{"formula": "Li4Pu3TiS8", "space_group": "C2/m", "property": "band gap", "method": {"name": "HSE06, without phonons or spin–orbit coupling", "program": "dft", "known_error": "We have no test on such magnets, and in our tests on four magnetic dioxides of actinides HSE06 missed the measured gap by 0.3 eV on average."}, "notes": ["Whether the gap is direct is left open, since the calculated cell is nearly 4 copies of a smaller one, whose bands it folds together.", "HSE06 can hold up moments and open a false gap in a compound that is really a metal, as many with one d electron or a mixed valence are.", "HSE06 with spin–orbit coupling isn't set up here for magnets.", "Spin–orbit coupling, which is left out, splits a partly filled f shell, and may change this gap markedly.", "The remaining notes are on the crystal's structure and ground state.", "A partly filled 5f shell has several states in r²SCAN, and a calculation can end in one that is up to 0.1 eV per atom above the lowest, with another gap and another ranking of the magnetic orders. An order of the 5f electrons can distort a crystal far more here than it really does: in our tests it strained a cubic one by 3.5%.", "r²SCAN puts the filled 5f levels of plutonium too high and the empty ones too low, so the real gap may be much wider than r²SCAN's.", "r²SCAN can choose the wrong magnetic order, or give one to a crystal that really has none."], "caution": "The crystal's structure or ground state is in some doubt; see the notes after the results.", "values": {"band_gap_eV": 1.55, "gap_type": null, "least_direct_gap_eV": null, "band_gap_with_spin_orbit_eV": null}, "structure": {"cell": {"a": 13.077, "b": 7.817, "c": 7.613, "beta": 123.75}, "sites": [["Li", "2a", 0, 0, 0], ["Li", "2b", 0, 0.5, 0], ["Li", "4f", 0.25, 0.25, 0.5], ["Pu", "2c", 0, 0, 0.5], ["Pu", "4e", 0.25, 0.25, 0], ["Ti", "2d", 0, 0.5, 0.5], ["S", "4i", 0.2535, 0, 0.748], ["S", "4i", 0.2602, 0, 0.2673], ["S", "8j", 0.0041, 0.2673, 0.2659]], "relaxed_in": "r²SCAN", "starting_structure": "a calculated one from the Alexandria database"}, "ground_state": {"method": "r²SCAN", "program": "dft", "energy_above_hull_meV_per_atom": null, "band_gap_eV": 0.16, "magnetic_order": "ferromagnetic", "kind_of_order_is_decided_in_this_method": false}, "notes_on_the_results": {"notes": ["HSE06 was started in more than one way, since it can stay in whichever state of an open shell it begins with.", "The run that is given began from a filling of the orbitals that a search in PBEsol+U had found, with a U on the d or f orbitals in its semilocal first stage alone.", "It ends 0.8 meV per atom below the state that HSE06 reaches from r²SCAN's moments alone, on the same structure.", "Another state of the electrons lies only 0.8 meV per atom above this one in HSE06, and has a gap of about 1.3 eV, so the result hangs on a very small difference in energy.", "The remaining notes are on the crystal's structure and ground state.", "The crystal's structure is within 0.1 Å of space group R-3m.", "The crystal's relaxation began in space group R-3m with 16 atoms in the primitive cell, and didn't keep that symmetry.", "The ground state's moments on plutonium are the spins alone, without the orbital moments that spin–orbit coupling brings. The real moments on plutonium, and their order, may be quite different, or they may vanish.", "The magnetic order is undecided, since the lowest states are too close to rank with confidence.", "The gap depends on the order: in r²SCAN and on the same k-points, another state, with opposed spins and no net moment, has a gap that is 0.14 eV wider.", "The d and f electrons can settle in several states here, and a plain start needn't reach the lowest. So after a first relaxation and search of the magnetic orders, the DFT code searched for it, on coarse settings and with no symmetry imposed. The r²SCAN structure and order were then found again, starting from that search's orbitals. A lower state may still exist, as in a larger cell. The crystal isn't compared with competing phases, since their orbitals weren't searched in that way. The ground state wasn't run with spin–orbit coupling, since such a run can't be started from chosen orbitals here."]}, "run_times": {"this_property": ["HSE06 single point with band energies, 3 runs (16 atoms, 3×3×3 k-mesh, bands at 7 k-points, spin-polarised): 7.4 to 16 min each on 16 vCPUs (Intel Xeon), summing to 31 min.", "PBEsol+U single point (16 atoms, 2×2×2 k-mesh, spin-polarised): 52 s on 4 vCPUs (Intel Xeon).", "PBEsol+U single point (16 atoms, 2×2×2 k-mesh, spin-polarised): 8 s on 16 vCPUs (Intel Xeon).", "PBEsol+U search for the lowest filling of the orbitals (16 atoms, 2×2×2 k-mesh, spin-polarised, light settings): 1.7 min on 4 vCPUs (Intel Xeon).", "Together these used 8.6 vCPU-hours."]}}